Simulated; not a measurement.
{"formula": "ZnGa2", "space_group": "I4/mmm", "property": "electric field gradients and quadrupole couplings", "method": {"name": "r²SCAN", "program": "dft", "known_error": "In our tests on 74 crystals, 83 quadrupole couplings of various elements lay typically 10% from the measured ones, and within 25% four times in five, though small ones can be far off."}, "notes": ["The gradients are for atoms at rest. Vzz is the tensor's principal value of largest size. A coupling is the size of eQVzz/h, for the isotope's tabulated quadrupole moment Q (Stone, IAEA, INDC(NDS)-0833, 2021)."], "caution": "Some of these results are doubtful; see the notes after them.", "values": {"sites": {"Zn": {"Vzz_1e21_V_per_m2": -0.03}, "Ga": {"Vzz_1e21_V_per_m2": 0.31, "asymmetry": 0.0, "Vzz_axis": "along c", "isotope": "69Ga", "quadrupole_coupling_size_MHz": 1.28, "highest_NQR_line_MHz": 0.639}}}, "structure": {"cell": {"a": 2.859, "c": 12.147}, "sites": [["Zn", "2a", 0, 0, 0], ["Ga", "4e", 0, 0, 0.3391]], "relaxed_in": "r²SCAN", "starting_structure": "a calculated one from the Alexandria database"}, "ground_state": {"method": "r²SCAN", "program": "dft", "energy_above_hull_meV_per_atom": 120, "magnetic_order": "none"}, "notes_on_the_results": {"notes": ["By Löwdin's projections, Ga's p orbital along the axis of Vzz holds 0.78 electrons, and the two across it 0.70 each on average. These counts move charge from anions to cations, so they compare only between sites with like neighbours, and to about 0.03 electron. In our tests an imbalance of under 0.2 electron followed the gradient poorly.", "At Zn, a coarser mesh of k-points may change the gradient by up to a quarter, or by 0.04 × 10²¹ V/m² where it is small.", "At Zn the asymmetry comes out as 0.00, and 67Zn's coupling and highest NQR line as 0.094 and 0.028 MHz. Only Vzz is given as a value, and it shows only that the gradient is near zero, since in a metal so small a one may be mostly the k-mesh's noise.", "The remaining notes are on the crystal's structure and ground state.", "Another structure of this formula, one built by analogy in space group Fddd, lies 28 meV per atom below the crystal."]}, "run_times": {"this_property": ["r²SCAN single point with electric field gradients (3 atoms, 19,773 k-points): 14 s on 16 vCPUs (AMD EPYC).", "r²SCAN single point with electric field gradients (3 atoms, 8,000 k-points): 30 s on 4 vCPUs (Intel Xeon).", "r²SCAN single point (3 atoms, 4,096 k-points): 15 s on 4 vCPUs (AMD EPYC).", "Together these used 6.7 vCPU-minutes."]}}